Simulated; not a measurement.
{"formula": "LaIn2AlSe6", "space_group": "C2/c", "property": "effective masses", "method": {"name": "r²SCAN+rVV10 without spin–orbit coupling or phonons, as the bare bands' conductivity masses, averaged over each edge's carriers at 300 K", "program": "The DFT code and BoltzTraP2 26.3.1", "known_error": "In our tests against HSE06 with spin–orbit coupling, r²SCAN's mean masses were 8% off for the electrons of 12 semiconductors and 13% off for the holes of nine, which were mostly too light."}, "notes": ["A carrier's mass is the harmonic mean over directions.", "The distance to the next band is the least at one k-point, among the states within 0.1 eV of the edge.", "Spin–orbit coupling on its heavy atoms can change the masses markedly.", "Coordinates of k are in the reciprocal axes of the conventional cell.", "The remaining notes are on the crystal's structure and ground state.", "The gap in r²SCAN+rVV10 is typically 20 to 30% too narrow, by our tests."], "structure": {"cell": {"a": 13.681, "b": 11.774, "c": 7.642, "beta": 113.08}, "sites": [["La", "4e", 0, 0.1601, 0.25], ["In", "8f", 0.1767, 0.4403, 0.1927], ["Al", "4e", 0, 0.8214, 0.25], ["Se", "8f", 0.1117, 0.0554, 0.6519], ["Se", "8f", 0.132, 0.2425, 0.0378], ["Se", "8f", 0.1358, 0.3825, 0.4835]], "relaxed_in": "r²SCAN+rVV10", "starting_structure": "a calculated one from the Alexandria database"}, "values": {"electron_mass_mₑ": 0.58, "electron_masses_by_direction_mₑ": {"at 12° from [101]": 0.39, "along b": 0.58, "at 22° from [10−1]": 1.1}, "electron_density_of_states_mass_mₑ": 1.0, "effective_density_of_conduction_states_at_300_K_per_cm3": 2.5e+19, "conduction_bottom_at": "near k = (0.51, 0, −0.26)", "distance_to_the_next_conduction_band_eV": 0.15, "hole_mass_mₑ": 1.0, "hole_masses_by_direction_mₑ": {"at 10° from a": 0.5, "along b": 2.2, "at 10° from the normal to the ab plane": 2.3}, "hole_density_of_states_mass_mₑ": 1.6, "effective_density_of_valence_states_at_300_K_per_cm3": 5e+19, "valence_top_at": "Γ", "distance_to_the_next_valence_band_eV": 0.1}, "ground_state": {"method": "r²SCAN+rVV10", "program": "dft", "energy_above_hull_meV_per_atom": 103, "magnetic_order": "none"}, "run_times": {"this_property": ["r²SCAN+rVV10 single point with band energies, 6 runs (20 atoms, 18 k-points): from 19 s (bands at 35 k-points) to 57 s (bands at 320 k-points) on 16 vCPUs, summing to 4.1 min.", "r²SCAN+rVV10 single point with band energies (20 atoms, 18 k-points, bands at 1 k-point): 20 s on 4 vCPUs (Intel Xeon).", "BoltzTraP2, band interpolation and Boltzmann transport (20 atoms, 6 bands, 748 irreducible k-points): 24 s on 4 vCPUs (AMD EPYC).", "Together these used 69 vCPU-minutes."]}}